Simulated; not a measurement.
{"formula": "CaYP7O20", "space_group": "C2/c", "property": "refractive index and optical absorption", "method": {"name": "r²SCAN by independent particles, moved to HSE06's gap, without excitons, local fields, phonons or spin–orbit coupling", "program": "dft", "known_error": "In our tests on 54 crystals with direct gaps over 1.2 eV, it missed the refractive index measured below the gap by 3% on average, while Abbe numbers were about a quarter too high, and absorption near the edge was often only half the measured."}, "notes": ["The onsets share the error of HSE06's gap. In our tests on 19 crystals other than halides to which it gave over 6 eV, HSE06 missed the measured gap, mostly an edge of absorption, by 0.65 eV on average, and was usually too narrow.", "The remaining notes are on the crystal's structure and ground state.", "The gap in r²SCAN is typically 20 to 30% too narrow, by our tests."], "values": {"refractive_index_at_long_wavelengths": 1.52, "electronic_permittivity": 2.31, "refractive_index_at_589_nm": 1.53, "birefringence_at_long_wavelengths": 0.005, "birefringence_at_589_nm": 0.006, "abbe_number": 78, "onset_of_direct_absorption_at_1_per_μm_eV": 8.24, "onset_above_band_gap_eV": 0.83, "onset_of_direct_absorption_at_10_per_μm_eV": 8.71, "direct_absorption_at_589_nm_per_μm": 0, "efficiency_of_an_ideal_solar_cell_0.5_μm_thick_by_direct_absorption_percent": 0.0}, "structure": {"cell": {"a": 24.846, "b": 6.9, "c": 10.728, "beta": 107.54}, "sites": [["Ca", "4a", 0, 0, 0], ["Y", "4c", 0.25, 0.25, 0], ["P", "4e", 0, 0.6428, 0.25], ["P", "8f", 0.0874, 0.3683, 0.2424], ["P", "8f", 0.1401, 0.121, 0.4617], ["P", "8f", 0.1784, 0.4273, 0.6702], ["O", "8f", 0.0112, 0.2581, 0.6392], ["O", "8f", 0.0521, 0.4922, 0.3123], ["O", "8f", 0.0558, 0.217, 0.156], ["O", "8f", 0.0818, 0.0658, 0.4504], ["O", "8f", 0.1155, 0.4795, 0.6721], ["O", "8f", 0.139, 0.296, 0.3589], ["O", "8f", 0.1691, 0.2242, 0.5994], ["O", "8f", 0.1817, 0.024, 0.9449], ["O", "8f", 0.1957, 0.426, 0.0887], ["O", "8f", 0.2148, 0.3954, 0.8062]], "relaxed_in": "r²SCAN", "starting_structure": "a calculated one from the Materials Project"}, "ground_state": {"method": "r²SCAN", "program": "dft", "energy_above_hull_meV_per_atom": 3, "magnetic_order": "none"}, "notes_on_the_results": {"notes": ["Every transition is moved up by 1.17 eV, which makes the least direct gap 7.45 eV, as in HSE06. The band gap in HSE06 is 7.41 eV, and without phonons nothing is absorbed between the two.", "The transition across r²SCAN's least direct gap, at Γ, is weak: its Kane energy 2|p|²/m is 0.03 eV, as a mean over polarisations. The first transition at that point whose mean Kane energy is 1 eV or more lies 1.39 eV higher.", "Direct absorption that is under 1 per μm, but can still matter in a thick piece, begins at the least direct gap of 7.45 eV.", "Some polarisation reaches 1 per μm at 8.09 eV, and at 8.45 eV all of them do, a spread of 0.36 eV. The first polarisation lies at 23° from c and the last along b, 90° apart.", "Up to 14 eV, the mean ε₂, smoothed by 0.1 eV, has peaks of 1.2 at 9.1 eV and 2.7 at 10.8 eV."]}, "run_times": {"this_property": ["HSE06 single point with band energies (58 atoms, 9 k-points, bands at 5 k-points): 32 s on 32 vCPUs (AMD EPYC).", "r²SCAN single point with independent-particle optics (58 atoms, 24 k-points, 12-point k-mesh for the optics, 391 bands, k·p interpolation between the k-points): 69 s on 16 vCPUs (AMD EPYC).", "r²SCAN single point with independent-particle optics (58 atoms, 24 k-points, 1 k-point for the optics, 143 empty bands): 42 s on 16 vCPUs (AMD EPYC).", "Together these used 47 vCPU-minutes."]}}